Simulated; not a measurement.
{"series": "W adatoms on metals' bcc (100) faces", "what_changes": "the substrate's metal", "about": "These values are gathered from the members' own records, and the series may have further members that aren't given here. A pair of members is compared in the methods that have both. The methods disagree on it if two put it in opposite orders, each by more than any stated margin, and it's otherwise too close to tell if one is within that margin. Signs are counted likewise. A percentage is null where the mean size is within the margin. Agreement between methods doesn't show that they're right.", "quantities": [{"quantity": "barrier for hopping, in the easiest direction, in eV", "methods_and_checks": ["Plane-wave PAW in the DFT code. Sites and paths were searched on a learned potential that was corrected to each member's first method, and were converged in every semilocal one, while any hybrid's values are single points. A barrier for hopping is the highest saddle on the lowest route that was found from the adatom's lowest site to a copy of it, less that site's energy. On flat faces, mostly of metals, r²SCAN+rVV10's barriers have a median error of 26% against 87 measurements, which misses our mark of 20%."], "members": [{"member": "Fe(100)", "RPBE": 0.408, "r²SCAN+rVV10": 0.484}, {"member": "Nb(100)", "note": "Its own record lists a doubt.", "r²SCAN+rVV10": 1.317, "PBEsol": 1.395, "RPBE": 1.39}, {"member": "Mo(100)", "note": "Its own record lists a doubt.", "PBEsol": 1.487, "r²SCAN+rVV10": 1.418, "RPBE": 1.514}, {"member": "Ta(100)", "r²SCAN+rVV10": 1.5, "PBEsol": 1.585, "RPBE": 1.555}, {"member": "W(100)", "note": "Its own record lists a doubt.", "r²SCAN+rVV10": 1.938, "PBEsol": 1.92, "RPBE": 1.935}], "agreement": {"margin": 0.02, "r²SCAN+rVV10 against RPBE": {"on_each_member's_sign": {"agree": 5, "disagree": 0}, "on_each_pair's_order": {"agree": 10, "disagree": 0}, "mean_difference": -0.029, "mean_absolute_difference_as_percent_of_the_mean_size": 4.5, "mean_absolute_difference_in_changes_between_members_as_percent_of_their_mean_size": 13.0}, "PBEsol against RPBE": {"on_each_member's_sign": {"agree": 4, "disagree": 0}, "on_each_pair's_order": {"agree": 6, "disagree": 0}, "mean_difference": -0.00175, "mean_absolute_difference_as_percent_of_the_mean_size": 1.2, "mean_absolute_difference_in_changes_between_members_as_percent_of_their_mean_size": 11.4}}}, {"quantity": "barrier for exchange with a surface atom, in eV", "methods_and_checks": ["Plane-wave PAW in the DFT code. Sites and paths were searched on a learned potential that was corrected to each member's first method, and were converged in every semilocal one, while any hybrid's values are single points. In an exchange the adatom takes a surface atom's place, and that atom becomes the adatom. On flat faces, mostly of metals, r²SCAN+rVV10's barriers have a median error of 26% against 87 measurements, which misses our mark of 20%."], "members": [{"member": "Fe(100)", "RPBE": 0.416, "r²SCAN+rVV10": 0.53}, {"member": "Nb(100)", "note": "Its own record lists a doubt.", "r²SCAN+rVV10": 1.823, "PBEsol": 1.836, "RPBE": 1.867}, {"member": "Mo(100)", "note": "Its own record lists a doubt.", "PBEsol": 1.515, "r²SCAN+rVV10": 1.505, "RPBE": 1.525}, {"member": "Ta(100)", "r²SCAN+rVV10": 2.092, "PBEsol": 2.039, "RPBE": 2.029}, {"member": "W(100)", "note": "Its own record lists a doubt.", "r²SCAN+rVV10": 2.207, "PBEsol": 2.009, "RPBE": 2.079}], "agreement": {"margin": 0.02, "r²SCAN+rVV10 against RPBE": {"on_each_member's_sign": {"agree": 5, "disagree": 0}, "on_each_pair's_order": {"agree": 10, "disagree": 0}, "mean_difference": 0.0482, "mean_absolute_difference_as_percent_of_the_mean_size": 4.7, "mean_absolute_difference_in_changes_between_members_as_percent_of_their_mean_size": 12.5}, "PBEsol against RPBE": {"on_each_member's_sign": {"agree": 4, "disagree": 0}, "on_each_pair's_order": {"agree": 5, "disagree": 1}, "mean_difference": -0.0252, "mean_absolute_difference_as_percent_of_the_mean_size": 1.6, "mean_absolute_difference_in_changes_between_members_as_percent_of_their_mean_size": 14.3}}}, {"quantity": "adsorption energy, in eV", "methods_and_checks": ["Plane-wave PAW in the DFT code. Sites and paths were searched on a learned potential that was corrected to each member's first method, and were converged in every semilocal one, while any hybrid's values are single points. An adsorption energy is from the clean slab and the free atom, and is negative where the atom binds. Against 26 measured adsorption energies of metal atoms, nearly all on metals, r²SCAN+rVV10's median error is 26% (0.53 eV; always guessing the measured median gives 15%), and it binds too strongly in 21. That misses our mark of 10%."], "members": [{"member": "Fe(100)", "RPBE": -5.475, "r²SCAN+rVV10": -5.259}, {"member": "Nb(100)", "note": "Its own record lists a doubt.", "r²SCAN+rVV10": -7.42, "PBEsol": -8.402, "RPBE": -6.997}, {"member": "Mo(100)", "note": "Its own record lists a doubt.", "PBEsol": -8.495, "r²SCAN+rVV10": -7.366, "RPBE": -7.008}, {"member": "Ta(100)", "r²SCAN+rVV10": -7.321, "PBEsol": -8.252, "RPBE": -6.867}, {"member": "W(100)", "note": "Its own record lists a doubt.", "r²SCAN+rVV10": -7.75, "PBEsol": -8.711, "RPBE": -7.257}], "agreement": {"margin": 0.02, "all methods": {"on_each_member's_sign": {"agree": 5, "disagree": 0}, "on_each_pair's_order": {"agree": 9, "disagree": 1}}, "r²SCAN+rVV10 against RPBE": {"on_each_member's_sign": {"agree": 5, "disagree": 0}, "on_each_pair's_order": {"agree": 9, "disagree": 0, "too_close_to_tell": 1}, "mean_difference": -0.302, "mean_absolute_difference_as_percent_of_the_mean_size": 5.8, "mean_absolute_difference_in_changes_between_members_as_percent_of_their_mean_size": 40.9}, "PBEsol against RPBE": {"on_each_member's_sign": {"agree": 4, "disagree": 0}, "on_each_pair's_order": {"agree": 5, "disagree": 0, "too_close_to_tell": 1}, "mean_difference": -1.43, "mean_absolute_difference_as_percent_of_the_mean_size": 20.4, "mean_absolute_difference_in_changes_between_members_as_percent_of_their_mean_size": 30.1}}}]}